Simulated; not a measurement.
{"title": "HF breaking the Ge–Ge dimer bond of (*Ge)₂(*GeH)Ge(SH), on Ge(100)-(2×1), with one SH and one H on each dimer, and every SH on the same side of the row, at site 2", "sort": "cleavage of a dimer bond", "process": "chemical etching, by neutral molecules or atoms in a vacuum, with no ions, light or solvent", "equation": "(*Ge)₂(*GeH)Ge(SH) + HF(g) → (*Ge)₂GeF(SH) + *GeH₂", "notation": "A star marks an atom that is bound to the rest of the solid, a dot a dangling bond, and (g) one molecule or atom in the gas.", "surface": "Ge(100)-(2×1), with one SH and one H on each dimer, and every SH on the same side of the row.", "molecules": ["HF, hydrogen fluoride"], "series": [{"series": "A molecule breaks one of a surface atom's bonds (the proton's relay: none; the surface: Ge(100)-(2×1), with one SH and one H on each dimer, and every SH on the same side of the row; the site: 2; the bond: to *GeH (a dimer bond); the atom's end groups: (SH); the atom's bonds to the solid: 3)", "what_changes": "the etchant", "here": "HF"}, {"series": "A molecule breaks one of a surface atom's bonds (the etchant: HF; the surface: Ge(100)-(2×1), with one SH and one H on each dimer, and every SH on the same side of the row; the site: 2; the bond: to *GeH (a dimer bond); the atom's end groups: (SH); the atom's bonds to the solid: 3)", "what_changes": "the proton's relay", "here": "none"}, {"series": "A molecule breaks one of a surface atom's bonds (the etchant: HF; the proton's relay: none; the surface: Ge(100)-(2×1), with one SH and one H on each dimer, and every SH on the same side of the row; the site: 2; the atom's end groups: (SH); the atom's bonds to the solid: 3; the kind of bond: one to the solid)", "what_changes": "the bond", "here": "to *GeH (a dimer bond)"}, {"series": "A molecule breaks one of a surface atom's bonds (the etchant: HF; the proton's relay: none; the atom's end groups: (SH); the atom's bonds to the solid: 3; the kind of bond: one to the solid)", "what_changes": "the surface and its site, and where an atom has unlike bonds the one that breaks", "here": "Ge(100)-(2×1), with one SH and one H on each dimer, and every SH on the same side of the row; site 2; (*Ge)₂(*GeH)Ge(SH); bond to *GeH (a dimer bond)"}], "method": {"slab": "The slab was cut from the bulk crystal, with 7 atomic layers and an H-capped back. The lowest 2 layers and their H are held. The best arrangements from annealing with the learned potential PET-MAD-S were at most 0.01 eV lower in DFT. For this record DFT relaxed all but the 32 held atoms of the slab's 84 (Ge₅₆H₂₄S₄), in a periodic cell of 11.31 by 11.31 Å at 90° (1.28 nm²) that is 27.5 Å high.", "dft": "Plane-wave PAW DFT, with a cutoff of 570 eV (around which the plane waves fade out), a 2×2 mesh of k-points shifted from Γ by 0.5 and 0.5 of a step, Gaussian smearing of 0.01 eV and a dipole correction. Each gas is one molecule in a box, at the same cutoff. Structures were converged on r²SCAN+rVV10's own forces, to 0.03 eV/Å unless a doubt says otherwise, by our optimiser, in which a learned potential only chooses the next point. Each energy is then a single point with a search for lower electronic states, magnetic ones included. The values in HSE06-D3(BJ), rev-vdW-DF2 and RPBE are such single points on r²SCAN+rVV10's structures, and not those methods' own minima or saddles. RPBE has no dispersion term, so can put a state that dispersion binds, as it does a large adsorbed molecule, far too high.", "search": "Paths were searched with the potential PET-MAD (PET-MAD-S 1.6, learned from r²SCAN without spin), with D3(BJ) added. From 1 choice of reacting atoms it relaxed 112 poses with the bonds half made, tried to climb from 6 of them to saddles, and drove the bonds from 10 other starts, and found 15 paths, repeats included. 6 of the lowest paths were then tried in DFT. The record gives one that runs downhill from the gas if there is one, and otherwise the lowest, preferring those without side reactions. Each saddle has a negative curvature in DFT, and was followed down on both sides. A lower path, or another reaction altogether, may exist. Any barrier between the gas and the path's start wasn't searched for in DFT. Beside those counts, a second search from 24 new starts, with another learned potential, offered DFT one further path. The lowest product was also sought by a second search, from new starts. DFT also relaxed an adsorbed form that an earlier search had met on this surface, for this step or another. That gave the adsorbed complex.", "clusters": "A value “on a cluster” is the slab's in HSE06-D3(BJ), plus the named method's less HSE06-D3(BJ)'s on H15FGe9S, which is cut from each structure around the reacting atoms, with H on its 12 cut bonds. A gas is its own cluster. Those runs are the DFT code's, all-electron and scalar-relativistic, with the functionals in x2c-TZVPPall with added diffuse functions, and with no counterpoise correction. Whatever the cluster leaves out, such as most of a molecule's binding by dispersion, stays the hybrid's. As a test of the cut, the change from r²SCAN+rVV10 to HSE06-D3(BJ) in the barrier differs by 0.05 eV between cluster and slab, or 3% of that value.", "zero_point_terms": "They are harmonic, from the vibrations of 11 atoms at and around the reacting bonds, with all the others held.", "warnings": "The optimiser's points go through the program's interface for dynamics, which can warn of a trajectory's energy whenever the search jumps to an unrelated structure. A real change of electronic state at a given structure shows against its single point, and is then listed as a doubt."}, "known_errors": ["Where 17 saddles from the same search were set against experiments, mostly for small molecules on silicon and metals, r²SCAN+rVV10's energy from the gas was off by 0.38 eV on average (70% of their mean size), and too low in 16. Against seven measured activation energies of eliminations from silanes, halodisilanes and germanes in the gas, r²SCAN+rVV10 with zero-point terms was off by 0.18 eV on average (8%), and missed our mark on the changes between like reactions (0.28 eV off, or about 100% of their mean size). On those molecules ωB97M-V (7%) and CCSD(T) (5%) met our marks. The highest step of one atom's removal didn't predict the measured activation energies of eight whole etches of Si and SiO₂, and missed our mark. Three of those, all by halogens or their atoms, had a stage for which no path to a stable product was found, and the other five were off by 0.8 eV on average (about 80%).", "In a random 44 steps with a whole barrier, a harder search from another seed moved that by a mean 0.04 eV (3%), and lowered no highest saddle by over 0.05 eV, but in two it found only a barrier 0.3 or 0.5 eV (5 or 48%) higher. Of eight with a partial or stray path, it lowered one by 1.05 eV (75% of those barriers' mean). Of 11 with no barrier, it gave a saddle in one. ", "Energies are electronic ones, extrapolated to no smearing, with no zero-point, thermal or entropy terms and no spin–orbit coupling. They hold for this slab and coverage, and the slab's size wasn't varied for this case."], "reacting_bonds": {"mechanism_searched": "The reacting Ge atom gains F, and the Ge atom from which it parts gains H.", "site_and_mechanism": "directly", "bonds_to_form": ["Ge49–F85", "Ge52–H86"], "bonds_to_break": ["F85–H86", "Ge49–Ge52"]}, "outcome": "One saddle was found on the path.", "values": [{"quantity": "barrier", "definition": "The energy of the saddle less that of the adsorbed complex. The path itself starts 0.10 eV above the latter, and no barrier between those two was calculated.", "eV": {"r²SCAN+rVV10": 1.63, "HSE06-D3(BJ)": 1.69, "rev-vdW-DF2": 1.44, "RPBE": 1.59, "ωB97M-V on a cluster": 1.75}, "agreement": "The slab's 3 methods with dispersion span 0.25 eV, or 15% of r²SCAN+rVV10's value.", "zero_point_term_to_add_eV": {"r²SCAN+rVV10": -0.08}}, {"quantity": "saddle's energy from the gas", "definition": "The energy of the saddle less that of the reactants apart. It's negative where the saddle lies below the gas's level.", "eV": {"r²SCAN+rVV10": 1.08, "HSE06-D3(BJ)": 1.23, "rev-vdW-DF2": 0.96, "RPBE": 1.44, "ωB97M-V on a cluster": 1.27}, "agreement": "The slab's 3 methods with dispersion agree on the sign, and span 0.27 eV, or 25% of r²SCAN+rVV10's value. RPBE, without dispersion, has the same sign as r²SCAN+rVV10.", "zero_point_term_to_add_eV": {"r²SCAN+rVV10": -0.02}}, {"quantity": "reverse barrier", "definition": "The energy of the saddle less that of the path's end.", "eV": {"r²SCAN+rVV10": 1.5, "HSE06-D3(BJ)": 1.47, "rev-vdW-DF2": 1.22, "RPBE": 1.25, "ωB97M-V on a cluster": 1.7}, "agreement": "The slab's 3 methods with dispersion span 0.28 eV, or 19% of r²SCAN+rVV10's value.", "zero_point_term_to_add_eV": {"r²SCAN+rVV10": -0.03}}, {"quantity": "adsorption energy", "definition": "The energy of the adsorbed complex less that of the reactants apart. It's negative where the gas binds, before it reacts. Only places near the reacting sites were searched.", "eV": {"r²SCAN+rVV10": -0.55, "HSE06-D3(BJ)": -0.46, "rev-vdW-DF2": -0.48, "RPBE": -0.14, "ωB97M-V on a cluster": -0.48}, "agreement": "The slab's 3 methods with dispersion agree on the sign, and span 0.09 eV, or 16% of r²SCAN+rVV10's value. RPBE, without dispersion, has the same sign as r²SCAN+rVV10.", "zero_point_term_to_add_eV": {"r²SCAN+rVV10": 0.06}}, {"quantity": "reaction energy", "definition": "The energy of the path's end less that of the reactants apart. It's negative where the step releases energy. The product is the minimum in which this path ends, and may not be the lowest.", "eV": {"r²SCAN+rVV10": -0.42, "HSE06-D3(BJ)": -0.24, "rev-vdW-DF2": -0.26, "RPBE": 0.19, "ωB97M-V on a cluster": -0.43}, "agreement": "The slab's 3 methods with dispersion agree on the sign, and span 0.18 eV, or 43% of r²SCAN+rVV10's value. RPBE, without dispersion, has the opposite sign to r²SCAN+rVV10.", "zero_point_term_to_add_eV": {"r²SCAN+rVV10": 0.01}}], "rate_constants": {"about": "log₁₀ of rates in s⁻¹ over one saddle at one site, by harmonic transition-state theory. Each takes its method's energies, and r²SCAN+rVV10's quantum vibrations of the atoms that the zero-point terms cover, with those under 50 cm⁻¹ raised to that. The spread is that of the methods with dispersion. It isn't the whole error, since tunnelling, other paths, anharmonic motion and the other atoms' entropy are left out. None is given where a barrier is too low for the theory, or from a molecule that the method binds by under 3kT. They haven't been checked against measurements, and aren't rates of growth or etching.", "tables": [{"of": "From the gas over the saddle. It's for a free site and an ideal gas at 1 Torr, and holds while adsorbed molecules mostly desorb again. None is given where they would mostly fill the site.", "rates": [{"celsius": 25, "log10_per_second": {"r²SCAN+rVV10": -14.6, "HSE06-D3(BJ)": -17.1, "rev-vdW-DF2": -12.5, "RPBE": -20.7, "ωB97M-V on a cluster": -17.8}, "spread_in_decades": 5.3}, {"celsius": 250, "log10_per_second": {"r²SCAN+rVV10": -7.0, "HSE06-D3(BJ)": -8.4, "rev-vdW-DF2": -5.8, "RPBE": -10.5, "ωB97M-V on a cluster": -8.8}, "spread_in_decades": 3.0}, {"celsius": 600, "log10_per_second": {"r²SCAN+rVV10": -2.8, "HSE06-D3(BJ)": -3.7, "rev-vdW-DF2": -2.1, "RPBE": -4.9, "ωB97M-V on a cluster": -3.9}, "spread_in_decades": 1.8}]}, {"of": "From the adsorbed complex over the saddle. The molecule can desorb instead, so this doesn't rank gases by how readily they react.", "rates": [{"celsius": 25, "log10_per_second": {"r²SCAN+rVV10": -13.5, "HSE06-D3(BJ)": -14.5, "rev-vdW-DF2": -10.2, "RPBE": -12.7, "ωB97M-V on a cluster": -15.4}, "spread_in_decades": 5.2}, {"celsius": 250, "log10_per_second": {"r²SCAN+rVV10": -2.1, "HSE06-D3(BJ)": -2.7, "rev-vdW-DF2": -0.2, "RPBE": null, "ωB97M-V on a cluster": -3.2}, "spread_in_decades": 3.0}, {"celsius": 600, "log10_per_second": {"r²SCAN+rVV10": 3.9, "HSE06-D3(BJ)": 3.6, "rev-vdW-DF2": 5.1, "RPBE": null, "ωB97M-V on a cluster": 3.3}, "spread_in_decades": 1.8}]}, {"of": "Backwards from the path's end over the saddle.", "rates": [{"celsius": 25, "log10_per_second": {"r²SCAN+rVV10": -12.1, "HSE06-D3(BJ)": -11.5, "rev-vdW-DF2": -7.4, "RPBE": -7.9, "ωB97M-V on a cluster": -15.5}, "spread_in_decades": 8.1}, {"celsius": 250, "log10_per_second": {"r²SCAN+rVV10": -1.3, "HSE06-D3(BJ)": -0.9, "rev-vdW-DF2": 1.4, "RPBE": 1.1, "ωB97M-V on a cluster": -3.2}, "spread_in_decades": 4.6}, {"celsius": 600, "log10_per_second": {"r²SCAN+rVV10": 4.5, "HSE06-D3(BJ)": 4.7, "rev-vdW-DF2": 6.1, "RPBE": 5.9, "ωB97M-V on a cluster": 3.3}, "spread_in_decades": 2.8}]}]}, "notes": ["A separate search over sites and conformers found no product of this equation alone that lies more than 0.05 eV below this path's."], "states": {"about": "All of these are r²SCAN+rVV10's, unless a key names another method. An atom's number is its place in the cell, and a bonded neighbour is any atom within about 1.3 times the sum of the covalent radii, which at a saddle can be a mere contact. Energies count from the surface before the step, with any arriving gas far away. An imaginary wavenumber is from DFT's curvature along a direction that the optimiser's model gave, so its size is a lower limit. Stiff vibrations are the harmonic ones above 1300 cm⁻¹, of the atoms around the reacting bonds alone. Bader's charges are left out where their basins were doubtful, and on a slab with covalent bonds between like atoms, where their signs can mislead. Löwdin's are on another scale, and are too positive by the electrons that their orbitals miss, as their mean shows. A slab's gap and edges are those of the whole thin slab at its k-points, surface states and underside included, so they aren't the material's own. Those points omit Γ, so they can overstate even the slab's gap, and serve only to compare states. Where a molecule has no bound empty level, its LUMO is a state of its box. The dipole is the whole cell's, and is positive where its positive end is on top.", "in_order": [{"state": "the surface before the step", "is": "a minimum", "lengths_Å": {"Ge49–Ge52": 2.5}, "stiff_vibrations_per_cm": [2068, 2658], "bonded_neighbours_Å": {"Ge49": "S73 2.26, Ge42 2.45, Ge41 2.46, Ge52 2.50", "Ge52": "H78 1.54, Ge44 2.44, Ge45 2.44, Ge49 2.50"}, "loewdin_charges_e": {"Ge49": 0.19, "Ge52": 0.1, "mean of all atoms": 0.03}, "gap_eV": {"r²SCAN+rVV10": 1.38, "HSE06-D3(BJ)": 1.78}, "band_edges_from_the_vacuum_eV": {"r²SCAN+rVV10": {"highest_filled": -5.39, "lowest_empty": -4.02}, "HSE06-D3(BJ)": {"highest_filled": -5.61, "lowest_empty": -3.83}}, "dipole_e_Å": -0.36}, {"state": "the arriving gas", "is": "a molecule of HF", "lengths_Å": {"F85–H86": 0.92}, "stiff_vibrations_per_cm": [4095], "bonded_neighbours_Å": {"F85": "H86 0.92", "H86": "F85 0.92"}, "loewdin_charges_e": {"F85": -0.46, "H86": 0.53, "mean of all atoms": 0.04}, "homo_lumo_gap_eV": {"r²SCAN+rVV10": 9.73, "HSE06-D3(BJ)": 10.74}}, {"state": "the adsorbed complex", "is": "a minimum off the path, the lowest that was found with the gas whole, which may lie at another site", "energy_eV": -0.55, "lengths_Å": {"F85–H86": 0.96, "H86–S83": 2.04, "F85–Ge46": 3.1}, "stiff_vibrations_per_cm": [2066, 2652, 3180], "bonded_neighbours_Å": {"Ge46": "Ge54 2.44, Ge53 2.44, Ge38 2.45, Ge33 2.48", "S83": "H84 1.35, Ge56 2.28", "F85": "H86 0.96", "H86": "F85 0.96"}, "loewdin_charges_e": {"Ge46": 0.05, "S83": -0.17, "F85": -0.47, "H86": 0.42, "mean of all atoms": 0.03}, "gap_eV": {"r²SCAN+rVV10": 1.38, "HSE06-D3(BJ)": 1.78}, "dipole_e_Å": -0.31}, {"state": "the path's start", "is": "a minimum", "energy_eV": -0.45, "lengths_Å": {"Ge49–F85": 3.61, "Ge52–H86": 3.34, "F85–H86": 0.96, "Ge49–Ge52": 2.51}}, {"state": "the saddle", "is": "a saddle", "energy_eV": 1.08, "lengths_Å": {"Ge49–F85": 2.34, "Ge52–H86": 1.99, "F85–H86": 1.02, "Ge49–Ge52": 3.53}, "angles_deg": {"H86–F85–Ge49": 87, "Ge52–Ge49–F85": 57, "F85–H86–Ge52": 169, "Ge49–Ge52–H86": 44}, "imaginary_wavenumber_per_cm": 170, "stiff_vibrations_per_cm": [2000, 2062, 2630], "bonded_neighbours_Å": {"Ge49": "S73 2.20, F85 2.34, Ge42 2.44, Ge41 2.46", "Ge52": "H78 1.55, Ge44 2.43, Ge45 2.45", "F85": "H86 1.02, Ge49 2.34", "H86": "F85 1.02"}, "loewdin_charges_e": {"Ge49": 0.43, "Ge52": -0.14, "F85": -0.44, "H86": 0.35, "mean of all atoms": 0.03}, "gap_eV": {"r²SCAN+rVV10": 1.11, "HSE06-D3(BJ)": 1.51}, "dipole_e_Å": -0.32}, {"state": "the path's end", "is": "a minimum", "energy_eV": -0.42, "lengths_Å": {"Ge49–F85": 1.78, "Ge52–H86": 1.52, "F85–H86": 2.46, "Ge49–Ge52": 4.34}, "stiff_vibrations_per_cm": [2053, 2147, 2621], "bonded_neighbours_Å": {"Ge49": "F85 1.78, S73 2.22, Ge42 2.43, Ge41 2.43", "Ge52": "H86 1.52, H78 1.54, Ge45 2.43, Ge44 2.44", "F85": "Ge49 1.78", "H86": "Ge52 1.52"}, "loewdin_charges_e": {"Ge49": 0.69, "Ge52": 0.24, "F85": -0.5, "H86": 0.01, "mean of all atoms": 0.03}, "gap_eV": {"r²SCAN+rVV10": 1.49, "HSE06-D3(BJ)": 1.9}, "dipole_e_Å": -0.33}]}, "structures": {"about": "Positions in Å of the reacting groups and the atoms that hold them, with the vacuum along +z. The minima and saddles are r²SCAN+rVV10's. The slab is periodic in its plane, so two bonded atoms may be printed a cell apart.", "the path's start": "Ge41 4.31 4.16 13.99; Ge42 7.16 7.00 13.99; Ge44 6.99 1.49 14.01; Ge45 9.82 4.32 14.04; Ge49 6.20 5.12 15.22; Ge52 7.96 3.33 15.29; S73 5.62 5.77 17.33; H78 8.29 2.95 16.73; F85 8.56 5.40 17.94; H86 7.61 5.42 17.87", "the saddle": "Ge41 4.28 4.10 13.97; Ge42 7.20 7.08 13.94; Ge44 7.04 1.50 14.05; Ge45 9.80 4.24 14.06; Ge49 5.73 5.63 15.22; Ge52 8.18 3.10 15.50; S73 4.36 6.65 16.61; H78 9.07 2.17 16.36; F85 7.16 5.44 17.07; H86 7.50 4.57 16.64", "the path's end": "Ge41 4.25 4.17 13.98; Ge42 7.15 7.08 13.94; Ge44 7.02 1.46 14.05; Ge45 9.85 4.29 14.04; Ge49 5.72 5.63 15.25; Ge52 8.77 2.54 15.35; S73 4.64 6.66 16.90; H78 9.86 1.45 15.33; F85 6.88 4.56 16.08; H86 8.48 2.84 16.81"}, "run_times": ["search for the step's paths with the learned potential PET-MAD and D3(BJ) (86 atoms): 1,151 s on 16 vCPUs (Intel Xeon).", "starts for a second search with the learned potential PET-MAD and D3(BJ) (86 atoms): 274 s on 8 vCPUs (AMD EPYC).", "searches for saddles and their ends with a learned potential, and not DFT (86 atoms): 20 s on one shared H100.", "single points on a second search's paths with the learned potential PET-MAD and D3(BJ) (86 atoms): 52 s on 4 vCPUs (AMD EPYC).", "r²SCAN+rVV10 relaxation, with the learned potential PET-MAD choosing the steps, 10 runs (84 to 86 atoms): 82 to 360 s each on 16 vCPUs (AMD EPYC, AMD EPYC 9755, Intel Xeon).", "r²SCAN+rVV10 single point, with a search for lower electronic states, 13 runs (84 to 86 atoms): 153 to 481 s each on 16 vCPUs (AMD EPYC, AMD EPYC 9755, Intel Xeon, Intel Xeon 6975P-C).", "r²SCAN+rVV10 relaxation of a molecule in the DFT code, with the learned potential PET-MAD choosing the steps (2 atoms): 11 s on 8 vCPUs (AMD EPYC).", "r²SCAN+rVV10 single point of a molecule in the DFT code, with a search for lower electronic states (2 atoms): 17 s on 8 vCPUs (AMD EPYC).", "r²SCAN+rVV10 search for saddles and their ends in the DFT code, with the learned potential PET-MAD choosing the steps (86 atoms): 1,936 s on 16 vCPUs (AMD EPYC).", "search for the lowest product with the learned potential PET-MAD and D3(BJ) (86 atoms): 271 s on 16 vCPUs (Intel Xeon).", "first guesses at the step's saddles with the learned potential PET-MAD and D3(BJ) (86 atoms): 266 s on 16 vCPUs (AMD EPYC).", "relaxations with a learned potential, and not DFT (86 atoms): 30 s on one shared H100.", "checks of the proposed structures with the learned potential PET-MAD and D3(BJ) (86 atoms): 17 s on 8 vCPUs (AMD EPYC).", "rev-vdW-DF2 single point of a molecule in the DFT code, with a search for lower electronic states (2 atoms): 9 s on 8 vCPUs (AMD EPYC).", "RPBE single point of a molecule in the DFT code, with a search for lower electronic states (2 atoms): 6 s on 8 vCPUs (AMD EPYC).", "HSE06-D3(BJ) single point of a molecule in the DFT code, with a search for lower electronic states (2 atoms): 12 s on 8 vCPUs (AMD EPYC).", "rev-vdW-DF2 single point, with a search for lower electronic states (84 atoms): 185 s on 16 vCPUs (Intel Xeon).", "RPBE single point, with a search for lower electronic states (84 atoms): 129 s on 16 vCPUs (AMD EPYC).", "HSE06-D3(BJ) single point, with a search for lower electronic states (84 atoms): 885 s on 16 vCPUs (AMD EPYC).", "rev-vdW-DF2 single points on 3 structures in the DFT code, with a search for lower electronic states (86 atoms): 727 s on 16 vCPUs (Intel Xeon Platinum 8488C).", "RPBE single points on 3 structures in the DFT code, with a search for lower electronic states (86 atoms): 588 s on 16 vCPUs (AMD EPYC 9755).", "HSE06-D3(BJ) single points on 3 structures in the DFT code, with a search for lower electronic states (86 atoms): 78 s on one H100.", "r²SCAN+rVV10 force constants by finite differences in the DFT code, 4 runs (84 to 86 atoms): 876 to 2,186 s each on 16 vCPUs (AMD EPYC, AMD EPYC 9755, Intel Xeon).", "r²SCAN+rVV10 force constants by finite differences in the DFT code (2 atoms): 25 s on 8 vCPUs (AMD EPYC).", "single points of a molecule or a capped cluster in HSE06-D3(BJ), ωB97M-V, r²SCAN+rVV10, in a triple-zeta basis, in the DFT code, 4 runs (24 to 26 atoms): 29 to 56 s each on 16 vCPUs (AMD EPYC, AMD EPYC 9755, Intel Xeon).", "single points of a molecule or a capped cluster in HSE06-D3(BJ), ωB97M-V, r²SCAN+rVV10, in a triple-zeta basis, in the DFT code (2 atoms): 3 s on 8 vCPUs (AMD EPYC)."]}